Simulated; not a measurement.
{"formula": "Mo2Fe3B2", "space_group": "Cmmm", "property": "plasma frequency and Fermi velocity", "method": {"name": "r²SCAN", "program": "The DFT code and BoltzTraP2 26.3.1", "known_error": "In our tests on 28 metals, its plasma frequencies missed the measured ones by 13% in the median and were mostly too high, most of all in the magnets Fe and FeSn, at 1.7 and 2.6 times the measured."}, "notes": ["BoltzTraP2 interpolated the bands from 1076 irreducible k-points. The sums over the Fermi surface are at 300 K, without spin–orbit coupling. The plasma frequency is Drude's, unscreened. All electrons are taken to have one mean free path λ, which isn't calculated. Correlations that make electrons heavier are left out.", "These are the figures of the magnetic order that is given, and can change much with that order.", "The remaining notes are on the crystal's structure and ground state.", "r²SCAN puts the magnetic metals Cr, Fe and Co too low in energy beside many of their compounds, so one that has been made can seem unstable, most of all where that element is among its competing phases.", "r²SCAN can give a metal moments that are too large, or that the real one lacks, and can choose the wrong order."], "caution": "The crystal's structure or ground state is in some doubt; see the notes after the results.", "structure": {"cell": {"a": 3.018, "b": 16.695, "c": 3.08}, "sites": [["Mo", "4i", 0, 0.1755, 0], ["Fe", "2a", 0, 0, 0], ["Fe", "4j", 0, 0.4204, 0.5], ["B", "4j", 0, 0.2801, 0.5]], "relaxed_in": "r²SCAN", "starting_structure": "a calculated one from the Alexandria database"}, "values": {"plasma_frequency_eV": 4.31, "rms_fermi_velocity_1e5_m_per_s": 4.29, "resistivity_times_mean_free_path_1e-16_ohm_m2": 12.6, "lowest_plasma_frequency_eV": 3.51, "highest_plasma_frequency_eV": 4.86, "resistivity_times_mean_free_path_along_best_axis_1e-16_ohm_m2": 10.5, "resistivity_times_mean_free_path_along_worst_axis_1e-16_ohm_m2": 17.3, "spin_polarisation_of_current_percent": 54}, "ground_state": {"method": "r²SCAN", "program": "dft", "energy_above_hull_meV_per_atom": 58, "magnetic_order": "ferromagnetic", "kind_of_order_is_decided_in_this_method": false}, "notes_on_the_results": {"notes": ["The plasma frequency is 4.86 eV along a, 4.45 along c and 3.51 along b, with a root mean square of 4.31.", "The resistivity times λ is 10.5 × 10⁻¹⁶ Ω m² along a, 11.7 along c and 17.3 along b, with a harmonic mean of 12.6.", "The mean plasma frequency is 3.78 eV for the majority spin and 2.07 eV for the minority spin, which add in squares. In these sums the two spins have 0.23 and 0.20 states per eV and atom, with root-mean-square velocities of 5.15 and 3.02 × 10⁵ m/s. With one relaxation time, the current's spin polarisation is 54%, in favour of the majority spin.", "The remaining notes are on the crystal's structure and ground state.", "The magnetic order is undecided, since the lowest states are too close to rank with confidence."]}, "run_times": {"this_property": ["r²SCAN single point with band energies, 6 runs (7 atoms, 1,404 k-points, spin-polarised): from 14 s (bands at 162 k-points) to 44 s (bands at 320 k-points) on 16 vCPUs, summing to 2.0 min.", "BoltzTraP2, band interpolation and Boltzmann transport, 3 runs (7 atoms, 15 bands): from 10 s (162 irreducible k-points) to 15 s (1,076 irreducible k-points) on 4 vCPUs (Intel Xeon), summing to 36 s.", "Together these used 35 vCPU-minutes."]}}